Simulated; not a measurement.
{"formula": "ZnIn3", "space_group": "Pnma", "property": "orbital make-up of the electronic states", "method": {"name": "r²SCAN, with Löwdin's projections of the states", "program": "our DFT code", "known_error": "In our tests on 61 crystals, our DFT code and VASP agreed within 0.05 eV on a centre and 1 point on a share nine times in ten, but another choice of orbitals often changes a share by 10 to 60% of itself, and typically moves a centre by 0.1 eV, or by 0.3 for an early metal's d and 0.7 for a metal's p."}, "notes": ["Our DFT code projects the states on free atoms' orbitals, made orthogonal by Löwdin's method, and our own script averages over energy, so counts and shares are approximate.", "A shell's centre is the mean energy of the middle 80% of its filled states, over all its element's atoms, and its marks are the means around their 10% and 90% points. Its count includes its share of the bonds, so a formally empty shell has one too.", "In our tests against measurement (in arXiv:1505.05245 and arXiv:2007.11150), r²SCAN put the d states of Zn and Cd 1.6 to 3.2 eV too high.", "Energies are from the Fermi level, and states are counted down to −17 eV. A shell may have gaps between its marks, so its centre is a mean and needn't be a level. Weight in a distant band can pull a mark far out, and the centre too.", "Densities of states are of both spins, and are converged to about 5%, except beside narrow peaks and in dips. Those at the Fermi level are averaged over about 0.1 eV, so beside a steep edge they take in its tail.", "The rest of the states lies in shells that aren't named, such as most elements' outer s, or in no orbital, as between the atoms. Most metals' empty p shells aren't projected on, so their neighbours' counts and shares take in part of that weight.", "These states are calculated without spin–orbit coupling, which would split In 5p."], "caution": "The crystal's structure or ground state is in some doubt; see the notes after the results.", "structure": {"cell": {"a": 6.455, "b": 8.668, "c": 6.748}, "sites": [["Zn", "4c", 0.146, 0.25, -0.0001], ["In", "4c", 0.0724, 0.25, 0.5754], ["In", "8d", 0.1445, 0.5515, 0.8016]], "relaxed_in": "r²SCAN", "starting_structure": "a calculated one from the Alexandria database"}, "values": {"filled_shells": {"Zn 3d": {"electrons_per_atom": 10.0, "centre_eV": -7.71, "lower_mark_eV": -7.8, "upper_mark_eV": -7.6}, "In 5s": {"electrons_per_atom": 1.3, "centre_eV": -4.94, "lower_mark_eV": -8.6, "upper_mark_eV": -1.3}, "In 5p": {"electrons_per_atom": 2.0, "centre_eV": -3.47, "lower_mark_eV": -7.8, "upper_mark_eV": -0.6}}, "states_at_the_fermi_level_per_eV_per_atom": 0.42, "mean_states_per_eV_per_atom_in_ranges_from_the_fermi_level": {"−1.5 to 0 eV": 0.4, "−0.3 to 0 eV": 0.4, "0 to 0.3 eV": 0.4, "0 to 1.5 eV": 0.4}, "shares_at_the_fermi_level_percent": {"In 5p": 66, "In 5s": 22, "Zn 3d": 1, "the rest": 12}, "states_at_the_fermi_level_per_eV_per_atom_of_its_element": {"Zn 3d": 0.009, "In 5s": 0.12, "In 5p": 0.37}}, "ground_state": {"method": "r²SCAN", "program": "our DFT code", "energy_above_hull_meV_per_atom": 55, "magnetic_order": "none"}, "notes_on_the_results": {"notes": ["Within 1.5 eV of the Fermi level the density of states, per eV and atom and averaged over about 0.1 eV, is highest (0.45) at +1.05 eV. Within 1.5 eV of the Fermi level it is lowest (0.35) at the lower end of that range.", "The remaining notes are on the crystal's structure and ground state.", "The crystal's relaxation moved far from the starting structure."]}, "run_times": {"this_property": ["Our DFT code, r²SCAN single point with density of states (16 atoms, 144 k-points, 800-point k-mesh for the density of states): 95 s on 16 vCPUs (Intel Xeon)."]}}